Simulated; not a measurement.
{"formula": "Sr2RhIrN2", "space_group": "Pmmm", "property": "Mössbauer parameters", "of": {"nucleus": "193Ir"}, "method": {"name": "r²SCAN", "program": "dft", "known_error": "These runs use's own PAW data, which differ from the ground state's."}, "notes": ["Spin–orbit coupling is left out, which can move the gradients at and beside Ir. In our tests it moved some heavy elements' by next to nothing, and Bi's in Bi₂Se₃ by over half."], "structure": {"cell": {"a": 3.737, "b": 3.777, "c": 7.871}, "sites": [["Sr", "2q", 0, 0, 0.2485], ["Rh", "1f", 0.5, 0.5, 0], ["Ir", "1h", 0.5, 0.5, 0.5], ["N", "1b", 0.5, 0, 0], ["N", "1g", 0, 0.5, 0.5]], "relaxed_in": "r²SCAN", "starting_structure": "a calculated one from the Open Quantum Materials Database"}, "values": {"sites": {"Ir": {"isomer_shift_mm_per_s": 1.94, "quadrupole_splitting_mm_per_s": -8.97, "Vzz_1e21_V_per_m2": -58.1, "asymmetry": 0.01, "Vzz_axis": "along a (towards a neighbouring N)"}}}, "ground_state": {"method": "r²SCAN", "program": "dft", "energy_above_hull_meV_per_atom": 0, "magnetic_order": "none"}, "notes_on_the_results": {"notes": ["The parameters are for atoms at rest. Velocities are for the γ ray of 73 keV. The splitting has the sign of eQVzz, for the ground level's tabulated quadrupole moment Q of +751 mb (Stone, IAEA, INDC(NDS)-0833, 2021).", "By Löwdin's projections in the DFT code, Ir's d orbitals hold 7.74 electrons, and dxy + dx²−y² − (dxz + dyz)/2 − dz² is +1.03, with z along the axis of Vzz. These counts move charge from anions to cations, so they compare only between sites with like neighbours, and to about 0.03 electron. A positive imbalance makes Vzz more positive, but uneven p orbitals, which aren't counted, often outweigh it.", "The isomer shift is against Ir metal, from the density at the nucleus by a straight line that is fitted to the measured shifts of 7 sites. So few sites make the known error itself unsure, and five of them are complex ions, which we calculated in salts of our own choice."]}, "run_times": {"this_property": ["r²SCAN single point with electric field gradients (6 atoms, 3,388 k-points): 40 s on 4 vCPUs (Intel Xeon).", "r²SCAN single point with electric field gradients on a coarser k-mesh as a check (6 atoms, 1,690 k-points): 28 s on 4 vCPUs (Intel Xeon).", "r²SCAN single point (6 atoms, 800 k-points): 23 s on 4 vCPUs (AMD EPYC).", "Together these used 6.1 vCPU-minutes."]}}